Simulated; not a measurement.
{"formula": "BaBiO2(NO3)", "space_group": "Cm", "property": "large polarons", "method": {"name": "r²SCAN, by Fröhlich's model and Feynman's solution of it, from the band masses, the Born charges and the vibrations at Γ", "program": "dft", "known_error": "In our tests on six simple semiconductors and halides, the electrons' coupling lay within 20% of the value that follows from measurements in five (listed by Devreese, arXiv:cond-mat/0004497) and was half of it in CuCl (whose measured phonon we took from memory), and holes, edges of d or f bands and compounds of Pb, Bi or Po weren't tested."}, "notes": ["Spin–orbit coupling is left out. Where an edge is made of the levels of Bi, other than s levels, it can change that carrier's mass severalfold, and the other values change with the mass.", "Masses are in electron masses, at the polar phonons' energy from each band edge, and α is the Fröhlich coupling. The model leaves out short-range forces, which can trap a carrier whatever its α.", "Here k is in the reciprocal vectors of the cell that is given."], "caution": "Some of these results are doubtful; see the notes after them.", "values": {"electron_frohlich_coupling": null, "electron_polaron_binding_meV": null, "electron_polaron_mass_m_e": null, "hole_frohlich_coupling": null, "hole_polaron_binding_meV": null, "hole_polaron_mass_m_e": null, "mean_longitudinal_polar_phonon_meV": null}, "structure": {"cell": {"a": 5.741, "b": 15.434, "c": 6.007, "beta": 90.62}, "sites": [["Ba", "4b", 0, 0.1521, 0], ["Bi", "4b", -0.0065, 0.3138, 0.4985], ["N", "2a", 0.4594, 0, 0.0297], ["N", "2a", 0.9763, 0, 0.5332], ["O", "2a", 0.0717, 0, 0.7238], ["O", "2a", 0.2788, 0, 0.1454], ["O", "4b", 0.0472, 0.4293, 0.972], ["O", "4b", 0.2421, 0.2496, 0.7216], ["O", "4b", 0.2443, 0.2515, 0.2758], ["O", "4b", 0.4291, 0.4295, 0.4418]], "relaxed_in": "r²SCAN", "starting_structure": "a calculated one from the Alexandria database"}, "ground_state": {"method": "r²SCAN", "program": "dft", "energy_above_hull_meV_per_atom": 0, "magnetic_order": "none"}, "notes_on_the_results": {"notes": ["A polar vibration is so soft that the coupling depends on small errors in the forces. The lowest polar one lies at 15 cm⁻¹, and its kinetic energy is 91% O. Adding (2.5 meV)² to the square of each vibration's energy changes the coupling by more than our limit of 8%.", "ε∞ is 3.38 and ε₀ is too large to be sure of, and 1/ε∞ − 1/ε₀, as a mean over directions, is 0.217. The longitudinal polar modes that screen most lie between 5 and 70 meV. One mean stands for them only roughly. Of all this, only ε∞ counts as a value.", "Electrons, at Γ: the conductivity mass is 3.5, and α uses ⟨√m⟩² = 4.4. Summed over the polar modes, α is 10.43, and with a mean phonon of 33 meV the length √(ħ/2mω) is 5.2 Å. The polaron is bound by 469 meV, and its mass is 3300. With the band's anisotropy, the coupling is taken to add to the polaron's mass as α = 15.60 would in a round band. By direction and band, the masses run from about 1.6 to 18 or more, so one mass stands for them only roughly. The polaron's binding and mass are unsure, since so strongly coupled a carrier may well trap itself and hop, which a large polaron's model doesn't describe. Another valley at a point near k = (0.01, 1, 0.48), 0.07 eV further from the gap, is left out. None of these numbers for the electrons counts as a value, since they rest on that soft vibration.", "Holes, at the zone-boundary point k = (0, 0, 0.5): the conductivity mass is 2.4, and α uses ⟨√m⟩² = 2.4. Summed over the polar modes, α is 8.38, and with a mean phonon of 30 meV the length √(ħ/2mω) is 7.3 Å. The polaron is bound by 308 meV, and its mass is 100. The polaron's binding and mass are unsure, since so strongly coupled a carrier may well trap itself and hop, which a large polaron's model doesn't describe. None of these numbers for the holes counts as a value, since they rest on that soft vibration.", "The lowest vibration at Γ, at 15 cm⁻¹, is too near zero to tell whether the crystal would distort.", "The stiffness against its softest strain is too small, or too uncertain, to tell whether the structure is mechanically stable.", "The remaining notes are on the crystal's structure and ground state.", "Without spin–orbit coupling, a wide gap in r²SCAN of an oxide of Bi is typically within about 10% of the measured edge of absorption."]}, "run_times": {"this_property": ["r²SCAN DFPT Γ-point phonons, permittivity and Born charges with their ground state (16 atoms, 60 k-points, further k-points of its own for the field's response): 48 s on 16 vCPUs (AMD EPYC).", "r²SCAN single point with band energies, 2 runs (16 atoms, 36 k-points, bands at 105 k-points): 17 to 23 s each on 16 vCPUs (AMD EPYC).", "r²SCAN single point with band energies, 3 runs (16 atoms, 36 k-points): from 21 s (bands at 15 k-points) to 25 s (bands at 30 k-points) on 4 vCPUs (AMD EPYC), summing to 67 s.", "Together these used 28 vCPU-minutes."]}}